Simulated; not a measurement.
{"formula": "Mg(NO3)2·2H2O", "space_group": "P2_1/c", "property": "spin–orbit splittings at the band edges", "method": {"name": "r²SCAN with spin–orbit coupling", "program": "dft", "known_error": "In our tests on 11 semiconductors with no atom heavier than tellurium, r²SCAN's split-off energies were typically 5% under the measured ones (in Carrier and Wei, arXiv:cond-mat/0403409), while its gaps are usually too narrow, and its spin splittings have had only one test against measurement (Sakano et al., arXiv:1205.3005)."}, "notes": ["The bands, and so the gap, were made self-consistent with spin–orbit coupling, with no atom moved.", "The crystal has an inversion, which with time reversal keeps every level twofold, so no band's spins are split.", "The remaining notes are on the crystal's structure and ground state.", "The gap in r²SCAN+rVV10 is typically 20 to 30% too narrow, by our tests."], "structure": {"cell": {"a": 5.682, "b": 5.862, "c": 8.504, "beta": 91.21}, "sites": [["Mg", "2a", 0, 0, 0], ["N", "4e", 0.2508, 0.1543, 0.3025], ["H", "4e", 0.3261, 0.7003, 0.0971], ["H", "4e", 0.3963, 0.7009, 0.4384], ["O", "4e", 0.0605, 0.1144, 0.2311], ["O", "4e", 0.2592, 0.7409, 0.4988], ["O", "4e", 0.2481, 0.2314, 0.9275], ["O", "4e", 0.4413, 0.0825, 0.2537]], "relaxed_in": "r²SCAN+rVV10", "starting_structure": "a calculated one from the Materials Project"}, "values": {"r²SCAN_gap_without_the_coupling_eV": 4.04, "r²SCAN_gap_with_the_coupling_eV": 4.04, "valence_top_at": "Γ", "conduction_bottom_at": "Γ", "valence_spin_splitting_meV": 0, "valence_spin_splitting_coefficient_α_eV_Å": 0, "conduction_spin_splitting_meV": 0, "conduction_spin_splitting_coefficient_α_eV_Å": 0}, "ground_state": {"method": "r²SCAN+rVV10", "program": "dft", "energy_above_hull_meV_per_atom": 0, "magnetic_order": "none"}, "notes_on_the_results": {"notes": ["Without the coupling, neither edge is a threefold level that lies clear of the other bands, so no split-off energy is given."]}, "run_times": {"this_property": ["r²SCAN single point (30 atoms, 36 k-points): 12 s on 4 vCPUs (AMD EPYC).", "r²SCAN single point (30 atoms, 150 k-points): 9 s on 16 vCPUs (AMD EPYC).", "r²SCAN single point with band energies (30 atoms, 36 k-points, bands at 96 k-points): 10 s on 16 vCPUs (AMD EPYC).", "r²SCAN single point with band energies (30 atoms, 36 k-points, bands at 5 k-points): 12 s on 4 vCPUs (AMD EPYC).", "r²SCAN+SOC single point with band energies (30 atoms, 36 k-points, with a search for the band edges over many further k-points): 14 s on 16 vCPUs (AMD EPYC).", "Together these used 10 vCPU-minutes."]}}